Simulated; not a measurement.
{"formula": "AuVS2", "space_group": "P6_3/mmc", "property": "Mössbauer parameters", "of": {"nucleus": "197Au"}, "method": {"name": "r²SCAN", "program": "dft", "known_error": "Those of linear gold(I) were 11 to 38% too small, and those of square-planar gold(III) up to 1.9 mm/s off, most of all where the measured one is near zero. These runs use the DFT code's usual PAW data, as the ground state did."}, "notes": ["The hyperfine field rests on the calculated magnetic order, leaves out its orbital and dipolar parts, which can be as large, and isn't given as a value. It has hardly been tested at this nucleus, and may be several times off.", "Spin–orbit coupling is left out, which can move the gradients at and beside Au. In our tests it moved some heavy elements' by next to nothing, and Bi's in Bi₂Se₃ by over half.", "The gradients are those of the magnetic state, whose order, uneven filling of the orbitals or slight distortion can give a site a gradient or an asymmetry that the structure's symmetry forbids.", "The remaining notes are on the crystal's structure and ground state.", "The ground state leaves out spin–orbit coupling, which may narrow its gap.", "r²SCAN can choose the wrong magnetic order, or give one to a crystal that really has none."], "caution": "The crystal's structure or ground state is in some doubt; see the notes after the results.", "values": {"sites": {"Au": {"isomer_shift_mm_per_s": null, "quadrupole_splitting_mm_per_s": -4.15, "Vzz_1e21_V_per_m2": -39.1, "asymmetry": 0.01, "Vzz_axis": "along c (towards a neighbouring S)", "contact_hyperfine_field_T": null}}}, "structure": {"cell": {"a": 3.252, "c": 14.995}, "sites": [["Au", "2a", 0, 0, 0], ["V", "2c", "1/3", "2/3", 0.25], ["S", "4e", 0, 0, 0.1552]], "relaxed_in": "r²SCAN", "starting_structure": "a calculated one from the Alexandria database"}, "ground_state": {"method": "r²SCAN", "program": "dft", "energy_above_hull_meV_per_atom": 0, "magnetic_order": "antiferromagnetic"}, "notes_on_the_results": {"notes": ["The parameters are for atoms at rest. Velocities are for the γ ray of 77.3 keV. The splitting has the sign of eQVzz, for the ground level's tabulated quadrupole moment Q of +547 mb (Stone, IAEA, INDC(NDS)-0833, 2021).", "At Au the isomer shift comes out as +1.58 mm/s.", "At Au the calculation gives a contact hyperfine field of size 4.1 T.", "By Löwdin's projections in the DFT code, Au's d orbitals hold 9.67 electrons, and dxy + dx²−y² − (dxz + dyz)/2 − dz² is +0.23, with z along the axis of Vzz. These counts move charge from anions to cations, so they compare only between sites with like neighbours, and to about 0.03 electron. A positive imbalance makes Vzz more positive, but uneven p orbitals, which aren't counted, often outweigh it.", "The isomer shift is against a source in Pt, from the density at the nucleus by a straight line that is fitted to the measured shifts of 12 sites. It misses those by nearly a fifth of their range, so the shift isn't given as a value.", "The remaining notes are on the crystal's structure and ground state.", "In its magnetic order, a distortion strains the crystal by up to 0.4% and shifts atoms by up to 0.02 Å, which is averaged out in the structure that is given.", "Calculated moments can open a gap as narrow as this crystal's in one that is really a metal, as r²SCAN's do in TaSe₂, though a real gap may also be wider.", "A further run with spin–orbit coupling ended with markedly other moments than the ground state's, which may or may not be the coupling's doing."]}, "run_times": {"this_property": ["r²SCAN single point with electric field gradients (16 atoms, 216 k-points, spin-polarised): 51 s on 4 vCPUs (Intel Xeon).", "r²SCAN single point (16 atoms, 216 k-points, spin-polarised): 53 s on 16 vCPUs (AMD EPYC).", "Together these used 18 vCPU-minutes."]}}